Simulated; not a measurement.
{"property": "binding of a point defect to a dislocation", "host": "GaAs", "host_structure": "zinc-blende", "dislocation": "Lomer edge dislocation", "burgers_vector": "1/2⟨110⟩, 4.01 Å long", "line": "⟨110⟩", "glide_plane": "{001}", "core": "As core", "form": "5/7 ring (rings as seen along the line)", "defect": "Be in place of Ga", "series": ["Substitutes for Ga, and its vacancy, at the Lomer edge dislocation (As core) in GaAs, by defect", "Be in place of Ga at the dislocations of GaAs, by dislocation"], "definition": "The defect's energy in the perfect crystal less that at its best place found at the core, each over the same cell without it, so that a positive value means attraction. The defect is defined by the atoms added and removed, and may take any shape. The main value has the Fermi level 47% of the way up each method's own gap, which is about as near to the middle as the clean cores stay neutral in HSE06, and on each side the charge that HSE06 makes stable there, among those found. The cores' own bands keep their filling.", "cell": "A periodic cell of 560 atoms, 16.0 Å long along the line, has two straight dislocations of opposite sign. Each lies 20 Å from the nearest other, and the cell was strained to cancel its mean stress, except along the line. The two cores are chemically unlike, and can carry opposite charges, which shifts each one's electrostatic potential. One dislocation takes the defect.", "method": "Plane-wave PAW DFT in our DFT code, at 0 K, with no vibrations or spin–orbit coupling. Every run has a cutoff of 330 eV (the middle of its fade, and below the program's default for many elements), with our DFT code's larger frozen core for As, and Gaussian smearing of 0.01 eV. r²SCAN relaxed the structures, at its own lattice. The values in HSE06 and a dielectric-dependent r²SCAN hybrid (8.6% exact exchange, which is 1/ε∞ in r²SCAN) are single points on those. Each supercell's energy follows our DFT code's search for lower electronic states, magnetic ones included. The reference is a perfect supercell of 576 atoms with the same length along the line. Forces are under 0.02 eV/Å, at the k-point (¼, ¼, ¼). Charged cells have Kumagai and Oba's correction, with r²SCAN's static permittivity (a mean of 13.7), and the two cells are aligned by the potential at the atoms farthest from the cores. A charge counts only where our own test finds its carriers bound to the defect, and not spread through the cell or along a core. A carrier that only a hybrid's own relaxation would trap is missed.", "search": "At the core the learned potential PET-MAD made 56 relaxations, from unlike sites and from random leaps. At each charge of the main search another learned potential relaxed 35 starts. DFT relaxed 13 structures: the lowest of those and some sites picked for their strain or bonding, and at other charges its own lowest and some with a bond opened. The perfect crystal was searched likewise, with 3 in DFT.", "known_errors": "This kind of calculation missed its small check against measurements. In Si, r²SCAN binds neutral O 44% and neutral B 90% more strongly than measured, and neutral Au 53% more weakly, though measurements average over sites. A weaker check of sites, mostly against images of nitride alloys, passed with 9 of 10: in eight cases in GaN, AlN and diamond (four from one experiment) r²SCAN puts the solute on the observed side of the core, as its size alone would, and in GaN it picks the dislocation that gathers more Al, but not the one that gathers more Mg. Binding energies in other hosts, and the charge levels, are unchecked. In 15 repeats, a cell with 1.8 times the atoms changed r²SCAN's binding by 0.025 eV (3%) on average, and by up to 0.08 eV (20%) for a charged dopant in GaAs. In 5, a longer line changed it by 0.016 eV (1%) on average. In 29 random cases, two searches from different seeds, one twice as wide and neither with exchanges of atoms, gave main values within 0.05 eV in 25. For a vacancy and an interstitial in SiC they differed by 0.6 and 0.7 eV (19 and 66%). In 6 cases the energy at some charge differed by over 0.1 eV, so the other charges and the levels are less sure. On 67 bindings in 14 semiconductors, r²SCAN in VASP differed by 0.024 eV (2%) on average, and at most by 0.18 eV (43%), for Cu in InP. That leaves out five in which VASP ended in another spin state, and those in which it gave no value. In 58 tests of r²SCAN, PBEsol and RPBE on small cells, these settings gave forces within 0.5% of those at 600 eV with the default cores.", "doubts": ["A charged defect's binding here includes the electrostatic potential of a charged line, which depends on the distance to the other core, and in a real crystal on its screening.", "Some of these results are doubtful; see the notes after them."], "charge": {"at_the_core": -1, "in_the_perfect_crystal": -1}, "binding_energy_eV": {"r²SCAN": 0.54, "HSE06": 0.59, "dielectric-dependent r²SCAN hybrid": 0.58}, "agreement": "All find attraction. They span 0.05 eV, or 9% of their mean size.", "by_charge": {"+1": {"r²SCAN at the core": "leaves holes in a band", "r²SCAN in the perfect crystal": "leaves holes in a band"}, "0": {"r²SCAN at the core": "leaves holes in a band", "r²SCAN in the perfect crystal": "leaves holes in a band"}, "−1": {"r²SCAN at the core": "4 As at 2.16–2.29 Å, 0.0 μB", "r²SCAN in the perfect crystal": "4 As at 2.29 Å, 0.0 μB", "binding_eV": {"r²SCAN": 0.54, "HSE06": 0.59}}}, "charge_levels": {"about": "Transitions between the charges that count, in eV above the perfect crystal's valence edge, so with no shallow, hydrogen-like ones. HSE06 has only the charges that r²SCAN makes stable in or near its gap, at the core or in the crystal. The core's are given only within the window in which the clean core stays neutral, as judged by the clean array's bands and by opening a bond to trap two carriers.", "r²SCAN": {"crystal's_gap": 0.96, "in_the_perfect_crystal": "none found", "window": [0.24, 0.37], "at_the_core": "none found", "binding_eV_with_the_Fermi_level_at_the_window's_ends": [0.54, 0.54]}, "HSE06": {"crystal's_gap": 1.36, "in_the_perfect_crystal": "none found", "window": [0.28, 0.69], "at_the_core": "none found", "binding_eV_with_the_Fermi_level_at_the_window's_ends": [0.59, 0.59]}}, "by_place": {"about": "r²SCAN's binding at each unlike place that it relaxed, with the charge −1 there and in the perfect crystal. ", "columns": ["x from the core's middle (Å)", "y", "the clean site's volume (% over the crystal's)", "nearest atoms", "binding (eV)"], "rows": [[-1.7, 2.8, -6.4, "4 As at 2.16–2.29 Å", 0.54], [0.0, 5.6, -8.6, "4 As at 2.19–2.21 Å", 0.51], [2.6, -0.6, 7.7, "4 As at 2.26–2.61 Å", 0.3], [-5.4, 2.3, 0.1, "4 As at 2.18–2.37 Å", 0.22], [0.0, -3.4, 18.9, "4 As at 2.31–2.59 Å", 0.14], [9.8, 8.0, 0.0, "4 As at 2.25–2.32 Å", 0.04, "between the dislocations"]]}, "structures_in_r²SCAN": {"about": "Of the main states. Atoms are given in Å from the guest, with z along the line, and at the core y normal to {001}. The crystal's nearest neighbours are 2.45 Å apart. A Löwdin charge depends on its basis, and suits only a comparison of the two places.", "clean_core": {"period_ang": 4.01, "in_8.02_ang_of_line": {"rings_of_3_4_5_or_7_atoms": {"5": 4, "7": 4}, "atoms_without_their_four_usual_neighbours": {"As bonded to 1 As and 3 Ga": 4}}, "shortest_and_longest_bonds_ang": {"Ga–As": [2.36, 2.66], "As–As": [2.49, 2.49]}, "least_and_greatest_bond_angle_deg": [93, 127]}, "at_the_core": {"ang_from_the_core's_middle": 3.3, "side": "the extra half-plane's (compressed)", "clean_site's_Voronoi_volume_percent_over_the_crystal's": -6.4, "clean_site's_neighbours": {"As": 4}, "electron's_potential_energy_at_the_clean_site_over_the_far_atoms'_eV": -0.17, "nearest_atoms": "4 As at 2.16–2.29 Å", "ang_off_its_site": 0.04, "host_atoms_that_moved_over_0.3_bonds": 0, "Lowdin_charge_e": 1.38, "moment_added_to_the_cell_muB": 0.0, "charge_correction_eV": 0.05, "atoms": ["Be 0.00 0.00 0.00", "As 1.56 1.50 0.00", "As -1.88 1.15 0.00", "As 0.41 -1.24 1.88", "As 0.41 -1.24 -1.88", "Ga 3.39 0.02 0.00", "Ga -3.63 -0.44 0.00", "As 2.90 -1.33 1.99", "As 2.90 -1.33 -1.99", "Ga 1.69 2.85 1.95", "Ga 1.69 2.85 -1.95", "Ga -2.13 2.57 -1.94", "Ga -2.13 2.57 1.94", "Ga -0.96 -3.24 2.00", "Ga -0.96 -3.25 -2.00", "Ga -0.04 -0.02 3.95", "Ga -0.04 -0.02 -3.95", "As -3.20 -1.86 -2.00", "As -3.20 -1.86 2.00"]}, "in_the_perfect_crystal": {"nearest_atoms": "4 As at 2.29 Å", "ang_off_its_site": 0.0, "host_atoms_that_moved_over_0.3_bonds": 0, "Lowdin_charge_e": 1.36, "moment_added_to_the_cell_muB": 0.0, "charge_correction_eV": 0.05, "atoms": ["Be 0.00 0.00 0.00", "As 0.00 2.29 0.00", "As -2.16 -0.76 0.00", "As 1.08 -0.76 -1.87", "As 1.08 -0.76 1.87", "Ga -3.42 -0.02 -1.95", "Ga -1.12 3.23 -1.95", "Ga -2.30 -3.20 0.00", "Ga -3.42 -0.02 1.96", "Ga -1.12 3.24 1.96", "Ga 1.15 -3.20 -1.99", "Ga 1.15 -3.20 1.99", "Ga 2.26 3.24 0.00", "Ga 3.41 -0.02 -1.99", "Ga 3.41 -0.02 1.99", "Ga 0.03 -0.02 -3.95", "Ga 0.03 -0.02 3.95"]}}, "notes_on_the_results": {"doubts": ["In r²SCAN the clean cell would itself take up charge at that Fermi level, so the neutral line isn't the true reference there.", "So whatever happens over about 5 Å from a core may owe more to the cell than to a lone dislocation."]}, "run_times": ["r²SCAN relaxation of the host alone in the dipole's cell, with a search for lower electronic states, in our DFT code (560 atoms): 49 s on one H200.", "a search of a defect's sites and shapes, with the learned potential PET-MAD, 2 runs (560 to 576 atoms): 124 to 217 s each on 16 vCPUs (AMD EPYC, Intel Xeon).", "r²SCAN relaxation of the defect in the dipole's cell, with a search for lower electronic states, in our DFT code, 13 runs (560 atoms): 44 to 98 s each on one H100.", "relaxations with a learned potential, and not DFT, 6 runs (560 to 576 atoms): 4 to 6 s each on one shared H100.", "HSE06 single point of the defect in the dipole's cell, with a search for lower electronic states, in our DFT code, 2 runs (560 atoms): 92 to 95 s each on one H100.", "HSE06 single point of the host alone in the dipole's cell, with a search for lower electronic states, in our DFT code (560 atoms): 83 s on one H200.", "r²SCAN relaxation of carriers that the clean core traps, in the dipole's cell, with a search for lower electronic states, in our DFT code (560 atoms): 52 s on one H100.", "r²SCAN relaxation of carriers that the clean core traps, in the dipole's cell, with a search for lower electronic states, in our DFT code (560 atoms): 59 s on one H200.", "dielectric-dependent r²SCAN hybrid single point of the defect in the dipole's cell, with a search for lower electronic states, in our DFT code (560 atoms): 124 s on one H100.", "dielectric-dependent r²SCAN hybrid single point of the host alone in the dipole's cell, with a search for lower electronic states, in our DFT code (560 atoms): 116 s on one H200.", "r²SCAN relaxation of the host alone in the perfect supercell, with a search for lower electronic states, in our DFT code (576 atoms): 41 s on one H100.", "r²SCAN relaxation of the defect in the perfect supercell, with a search for lower electronic states, in our DFT code, 3 runs (576 atoms): 48 to 88 s each on one H200.", "HSE06 single point of the defect in the perfect supercell, with a search for lower electronic states, in our DFT code (576 atoms): 93 s on one H200.", "HSE06 single point of the host alone in the perfect supercell, with a search for lower electronic states, in our DFT code (576 atoms): 87 s on one H200.", "dielectric-dependent r²SCAN hybrid single point of the defect in the perfect supercell, with a search for lower electronic states, in our DFT code (576 atoms): 117 s on one H200.", "dielectric-dependent r²SCAN hybrid single point of the host alone in the perfect supercell, with a search for lower electronic states, in our DFT code (576 atoms): 114 s on one H200."]}